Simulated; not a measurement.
{"formula": "CaAs2O6", "space_group": "P-31m", "property": "surface energy and band edges", "of": {"face": "(1 0 -1 0)", "termination": "half a plane of CaO2, with As at 1.40 Å beneath it as cut"}, "method": {"name": "r²SCAN on a slab, with HSE06 for the band edges that are marked so", "program": "dft", "known_error": "In our tests on ten faces, ionisation energies were on average 0.4 eV off in HSE06 and 0.8 in r²SCAN, and up to 1.1 and 1.7 too low (MgO), and seven faces' affinities 0.3 and 0.4 eV off on average, and up to 0.9 and 1.2; the surface energy is untested."}, "notes": ["The band edges are the crystal's own, and leave out the face's states in the gap.", "The cut leaves half of one plane on each side, and a face that ends in a whole plane can have very different values.", "The cut breaks 8.1 As–O (1.84 Å) and 8.1 Ca–O (2.37 Å) bonds per nm², for the two new faces together.", "The slab is bare and stoichiometric. A learned potential (PET-OMat) chose its cut and starting positions, from which r²SCAN relaxed it, with its middle held. A reconstruction may have been missed.", "The remaining notes are on the crystal's structure and ground state.", "The gap in r²SCAN is typically 20 to 30% too narrow, by our tests."], "structure": {"cell": {"a": 4.841, "c": 5.098}, "sites": [["Ca", "1a", 0, 0, 0], ["As", "2d", "1/3", "2/3", 0.5], ["O", "6k", 0.3769, 0, 0.2981]], "relaxed_in": "r²SCAN", "starting_structure": "a calculated one from the Materials Project", "slab": {"atoms": 90, "thickness_A": 21.0, "surface_cell": {"a": 4.84, "b": 10.2, "gamma": 90.0}}}, "values": {"surface_energy_J_per_m2": 1.19, "ionisation_energy_eV": 7.28, "electron_affinity_eV": 2.79, "ionisation_energy_hse06_eV": 8.14, "electron_affinity_hse06_eV": 2.43, "gap_at_face_eV": 3.64, "filled_surface_states_above_valence_top_eV": 0.73, "empty_surface_states_below_conduction_bottom_eV": 0.11, "tensile_surface_stress_averaged_over_directions_N_per_m": 0.2, "outer_atoms_move_out_from_slab_middle_A": {"O": 0.0, "Ca": -0.13}}, "ground_state": {"method": "r²SCAN", "program": "dft", "energy_above_hull_meV_per_atom": 0, "magnetic_order": "none"}, "notes_on_the_results": {"notes": ["Another cut of this face gives 1.15 J/m²."]}, "run_times": {"this_property": ["The learned potential PET-OMat, first guess at the structure, which DFT may not use (9 atoms): 9 s on 4 vCPUs (AMD EPYC).", "The learned potential PET-OMat, screening and relaxations of candidate slabs, 3 runs (at most 128 atoms): from 87 s (1 face) to 6.5 min (13 faces) on 16 vCPUs, summing to 10 min.", "r²SCAN relaxation in a fixed cell (36 atoms, 12 k-points, cell with vacuum, 5 steps): 45 s on 4 vCPUs (Intel Xeon 6975P-C).", "r²SCAN relaxation in a fixed cell, 7 runs (cell with vacuum): from 16 s (27 atoms, 16 k-points, 5 steps) to 40 s (90 atoms, 8 k-points, 4 steps) on 16 vCPUs (AMD EPYC), summing to 3.0 min.", "r²SCAN single point, 7 runs (cell with vacuum): from 8 s (36 atoms, 15 k-points) to 35 s (90 atoms, 10 k-points) on 16 vCPUs (AMD EPYC), summing to 2.3 min.", "r²SCAN single point, 9 runs: from 7 s (9 atoms, 120 k-points) to 49 s (54 atoms, 15 k-points, cell with vacuum) on 4 vCPUs, summing to 2.8 min.", "r²SCAN single point with band energies, 4 runs (cell with vacuum): from 43 s (54 atoms, 15 k-points, bands at 29 k-points) to 81 s (90 atoms, 10 k-points, bands at 22 k-points) on 16 vCPUs (AMD EPYC), summing to 3.7 min.", "r²SCAN single point with band energies, 2 runs (9 atoms, bands at 1 k-point): 5 s (4×4×4 k-mesh) and 5 s (81 k-points) on 4 vCPUs (AMD EPYC).", "HSE06 single point with band energies (9 atoms, 4×4×4 k-mesh, bands at 4 k-points): 9 s on 16 vCPUs (AMD EPYC).", "HSE06 single point, 4 runs (cell with vacuum): from 2.1 min (27 atoms, 9 k-points) to 9.8 min (54 atoms, 6 k-points) on 16 vCPUs (AMD EPYC), summing to 25 min.", "Together these used 12 vCPU-hours.", "These runs were for 4 cuts of its faces together."]}}